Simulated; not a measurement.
{"formula": "Si3N4", "space_group": "P6_3/m", "property": "point defect", "of": {"defect": "Pt on Si's site"}, "method": {"name": "r²SCAN supercell at one k-point, searched from several starting structures in PBEsol, corrected for its size, and set against HSE06's band edges, with the energies of the states that are stable or nearly so from a larger supercell of 168 atoms", "program": "VASP 6.6.1, with our DFT code for the band edges and the permittivity, and pydefect 0.10.1 for the correction", "known_error": "Twenty-nine levels of Ti to Cu, nearly all in tetrahedral semiconductors, were 0.2 eV from measured ones on average, but both in gaps of over 3.5 eV were 0.8 too high; formation energies were 0.5 eV off for Schottky and Frenkel pairs, nearly all in halides, and a like calculation of neutral oxygen vacancies was 0.8 eV off; those tests had no larger supercell and no 4d or 5d guest."}, "notes": ["Spin–orbit coupling is left out, though it is strong in the 5d shell of Pt, so any level or spin that involves that shell is less sure.", "The remaining notes are on the crystal's structure and ground state.", "The gap in r²SCAN is typically 20 to 30% too narrow, by our tests."], "caution": "Some of these results are doubtful; see the notes after them.", "structure": {"cell": {"a": 7.606, "c": 2.906}, "sites": [["Si", "6h", 0.1755, 0.4061, 0.25], ["N", "2c", "1/3", "2/3", 0.25], ["N", "6h", 0.3303, 0.2991, 0.25]], "relaxed_in": "r²SCAN", "starting_structure": "a measured one from the Crystallography Open Database"}, "values": {"host_band_gap_eV": 5.77, "stable_charges": [2, 1, 0, -1, -2, -3, -4], "transition_levels": [{"charges": "+2/+1", "above_valence_band_eV": 0.2, "below_conduction_band_eV": 5.57}, {"charges": "+1/0", "above_valence_band_eV": 1.15, "below_conduction_band_eV": 4.62}, {"charges": "0/-1", "above_valence_band_eV": 2.28, "below_conduction_band_eV": 3.49}, {"charges": "-1/-2", "above_valence_band_eV": 3.4, "below_conduction_band_eV": 2.37}, {"charges": "-2/-3", "above_valence_band_eV": 3.61, "below_conduction_band_eV": 2.16}, {"charges": "-3/-4", "above_valence_band_eV": 4.37, "below_conduction_band_eV": 1.4}], "formation_energy_with_fermi_level_at_valence_band_top_eV": {"+2": 6.39, "+1": 6.59, "0": 7.75, "-1": 10.03, "-2": 13.42, "-3": 17.03, "-4": 21.4}, "formation_energy_with_fermi_level_in_mid_gap_eV": 7.14, "growth_for_these_energies": {"favours_the_defect": "most", "chemical_potentials_from_elements_at_0_K_eV": {"Pt": -0.34, "Si": -1.62}, "in_equilibrium_with": ["N₂ gas at 1000 K and 1 bar", "solid Pt₂Si from the Materials Project"]}, "unpaired_electrons": {"+2": 0, "+1": 1, "0": 0, "-1": 1, "-2": 0, "-3": 1, "-4": 0}, "capture_of_a_carrier": {"charge_before": -2, "captures": "hole", "zero_phonon_line_eV": 3.4, "relaxation_energy_eV": 0.96, "mean_phonon_energy_meV": 67, "huang_rhys_factor": 14.4, "classical_barrier_to_nonradiative_capture_eV": 1.55, "emission_peak_if_radiative_eV": 2.44, "emission_width_at_300_K_eV": 0.64}}, "ground_state": {"method": "r²SCAN", "program": "our DFT code", "energy_above_hull_meV_per_atom": 0, "magnetic_order": "none"}, "notes_on_the_results": {"notes": ["Charges from +2 to −4 were calculated, in a supercell of 84 atoms whose images lie 9.6 Å apart. There, at one mean-value k-point, away from Γ, VASP relaxed 34 defect structures with PBEsol, and then, with r²SCAN, the best at each charge that the defect held. A relaxation stops, often at its first step in the second functional, once it is predicted to gain under 4 meV more in the first or 8 meV in the second, and that gain is counted. One that runs out of steps may have up to 50 meV left. The size correction (after Kumagai and Oba) uses a static permittivity of 7.7.", "Aligned by the mean electrostatic potential, HSE06's valence-band top lies 0.68 eV below r²SCAN's, and its conduction-band bottom 0.11 eV above r²SCAN's, whose gap is 4.98 eV with the supercell's settings. Unless it is said below, a deep level stays put while those edges move, so its depth changes by that edge's shift.", "With r²SCAN, VASP also relaxed the states that are stable or nearly so in a larger supercell, of 168 atoms whose images lie 13.2 Å apart, and corrected them likewise. That changed their energies by −0.02 eV at +2, +0.01 eV at +1, +0.02 eV at 0, +0.01 eV at −1, +0.02 eV at −2, +0.03 eV at −3 and +0.07 eV at −4. The results include those changes, while the structures, the relaxation that follows a capture and any other state's energy are the first cell's. Counting from the valence-band top, the first cell alone gave (+2/+1) at 0.18 eV; (+1/0) at 1.14 eV; (0/−1) at 2.28 eV; (−1/−2) at 3.39 eV; (−2/−3) at 3.60 eV; (−3/−4) at 4.33 eV.", "At a charge of 0, it has 4 N at 1.89 to 2.07 Å, where Si had 4 N at 1.73 Å, and lies 0.4 Å off the site. At a charge of −1, with one unpaired electron and 62% of the atoms' spin on one Pt, it has 4 N at 1.98 to 2.15 Å, where Si had 4 N at 1.73 Å, and lies 0.4 Å off the site. At a charge of +1, with one unpaired electron and 46% of the atoms' spin on one Pt, it has 4 N at 1.87 to 2.03 Å, where Si had 4 N at 1.73 Å, and lies 0.3 Å off the site. At a charge of +2, it has 4 N at 1.84 to 1.99 Å, where Si had 4 N at 1.73 Å, and lies 0.3 Å off the site. At a charge of −2, it has 4 N at 2.00 to 2.31 Å, where Si had 4 N at 1.73 Å, and lies 0.4 Å off the site, and one N atom has moved 0.7 Å away from the defect's site.", "At a charge of −2 the defect can capture a hole from the valence-band top, which frees 3.40 eV. The atoms then move, by 3.8 amu^½ Å in mass-weighted distance, and give 0.96 eV to phonons, so the emission peaks at 2.44 eV. Of that relaxation, 0.22 eV is the correction for the cell's size, mostly for the ions' polarisation beyond it. The motion and its forces are only those within the cell. By the forces that set off that motion, the phonons' mean energy is 67 meV, and so the Huang–Rhys factor is 14. That makes the band 0.59 eV wide at half its height in the cold, and 0.64 eV at 300 K. The two states' parabolas cross 1.6 eV up, which is the classical barrier to capture without light. Any error in HSE06's gap passes into these energies. Stiff modes rule the phonons' mean energy, so the Huang–Rhys factor is a lower bound. This isn't the light of a transition within Pt's own d or f shells, which wasn't calculated. The hole is taken from its band's edge, though by this method it first traps itself in this crystal, by 0.16 eV, which would lower the zero-phonon line by as much. In our tests in GaN, this method's emission peaks were 0.15 to 0.9 eV too low.", "Where Pt has a partly filled d or f shell, its levels are less sure, since r²SCAN misplaces such a shell. That near the valence-band top, and at so high a charge, (+2/+1) may not lie in the gap at all, given the error of the correction for the cell's size.", "N₂ is taken as no richer than at 1000 K and 1 bar, and all else is at 0 K. With the Fermi level less than 0.42 eV below the conduction-band bottom its energy is below zero, so it would form until it had pushed the Fermi level back.", "The size correction reaches 3.5 eV in the first supercell, so the energy at a charge of −3 and −4 is less sure. The level (+2/+1) lies inside r²SCAN's own valence band, and would leave the gap if it moved with that edge to HSE06's. By this method, the last hole at a charge of +2 is bound hardly more deeply, if at all, than one that traps itself in the perfect crystal, which gains 0.16 eV with its self-interaction avoided. So it may belong or pass to the host, and that charge may not be stable. The charge −2 is stable by only 0.11 eV, which is within this method's error, so it may not be stable at all. Its structure at a charge of −3 and −4 isn't described here, and may differ by bonds that are broken or made. Each charge's spin was chosen at a k-point that splits degenerate levels, and in PBEsol unless another came close there, so a higher one may be the true one. An electron that might trap itself beside it wasn't sought. Only the nearest neighbours are listed, so longer bonds may be left out. HSE06 often makes so wide a gap too narrow, by a few tenths of an eV or, in the widest, by over 2 eV, so levels may lie further from one edge or both than is given, and one just inside the true gap may be missed. The edges' error also passes into the formation energies of charged states, and of those with a shallow or localised carrier.", "The functionals r²SCAN, HSE06 and DD-RSH-CAM agree that this defect can turn positive (a donor level) or negative (an acceptor level), but not on its charges: in r²SCAN and DD-RSH-CAM it is stable at a charge of +2, +1, 0, −1, −2, −3 and −4; in HSE06 at +1, 0, −1, −2, −3 and −4. A level counts here however deep it is, and needn't dope the crystal. Of the levels that can be compared, (+1/0) differs most: r²SCAN, HSE06 and DD-RSH-CAM put it 20%, 15% and 20% of the way up their gaps, and differ by 5% of the gap. These results aren't independent: each hybrid starts from r²SCAN's structures and spins and tries no other charge, and r²SCAN takes HSE06's band edges.", "Across a series of dopants on Si's site in this crystal, r²SCAN, HSE06 and DD-RSH-CAM mostly agree on the trend of the levels that all three give as values. Among 17 dopants, 121 pairs of those levels have the same charges and lie at least 5% of the gap apart in some functional, and all three put 120 of these pairs in the same order. That leaves out any level that one of them doesn't settle, on which they may agree less. On whether a dopant can turn positive, negative, both or neither anywhere in the gap, they agree for 11 of the 12 whose stable charges all three give."]}, "run_times": {"this_property": ["Our DFT code, r²SCAN single point (14 atoms, 72 k-points): 5 s on 4 vCPUs (AMD EPYC).", "Our DFT code, HSE06 single point with band energies (14 atoms, 63 k-points, bands at 6 k-points): 34 s on 16 vCPUs (AMD EPYC).", "Our DFT code, r²SCAN single point with band energies (14 atoms, 160 k-points, bands at 4 k-points): 6 s on 4 vCPUs (AMD EPYC).", "Our DFT code, r²SCAN DFPT Γ-point phonons, permittivity and Born charges with their ground state (14 atoms, 72 k-points, further k-points of its own for the field's response): 18 s on 16 vCPUs (AMD EPYC).", "pydefect, finite-size charge corrections, 44 runs: 2 to 3 s each on 4 vCPUs, summing to 1.9 min.", "Its runs, timed or not, include those on the perfect crystal, and any on an element, but not those behind its hull of competing phases."]}}